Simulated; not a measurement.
{"formula": "Ca3AgSn3Bi2", "space_group": "P-62m", "property": "orbital make-up of the electronic states", "method": {"name": "r²SCAN+rVV10, with Löwdin's projections of the states", "program": "our DFT code", "known_error": "In our tests on 61 crystals, our DFT code and VASP agreed within 0.05 eV on a centre and 1 point on a share nine times in ten, but another choice of orbitals often changes a share by 10 to 60% of itself, and typically moves a centre by 0.1 eV, or by 0.3 for an early metal's d and 0.7 for a metal's p."}, "notes": ["Our DFT code projects the states on free atoms' orbitals, made orthogonal by Löwdin's method, and our own script averages over energy, so counts and shares are approximate.", "A shell's centre is the mean energy of the middle 80% of its filled states, over all its element's atoms, and its marks are the means around their 10% and 90% points. Its count includes its share of the bonds, so a formally empty shell has one too.", "Energies are from the Fermi level, and states are counted down to −12 eV, or −17 for Sn 5s, Sn 5p, Bi 6s and Bi 6p. A shell may have gaps between its marks, so its centre is a mean and needn't be a level. Weight in a distant band can pull a mark far out, and the centre too.", "Densities of states are of both spins, and are converged to about 5%, except beside narrow peaks and in dips. Those at the Fermi level are averaged over about 0.1 eV, so beside a steep edge they take in its tail.", "The rest of the states lies in shells that aren't named, such as most elements' outer s, or in no orbital, as between the atoms. Most metals' empty p shells aren't projected on, so their neighbours' counts and shares take in part of that weight.", "The empty d shell of Ca is projected on for the shares, and not for the counts.", "The d shell of Ca is wide enough to take in part of the neighbours' states, so its weight at the Fermi level can be too high.", "These states are calculated without spin–orbit coupling, which would split Bi 6p and Sn 5p."], "structure": {"cell": {"a": 8.14, "c": 4.416}, "sites": [["Ca", "3f", 0.3915, 0, 0], ["Ag", "1a", 0, 0, 0], ["Sn", "3g", 0.7685, 0, 0.5], ["Bi", "2d", "1/3", "2/3", 0.5]], "relaxed_in": "r²SCAN+rVV10", "starting_structure": "a calculated one from the Alexandria database"}, "values": {"filled_shells": {"Ag 4d": {"electrons_per_atom": 9.8, "centre_eV": -5.48, "lower_mark_eV": -6.2, "upper_mark_eV": -4.7}, "Sn 5s": {"electrons_per_atom": 1.7, "centre_eV": -7.04, "lower_mark_eV": -9.7, "upper_mark_eV": -2.0}, "Sn 5p": {"electrons_per_atom": 3.0, "centre_eV": -2.76, "lower_mark_eV": null, "upper_mark_eV": -0.6}, "Bi 6s": {"electrons_per_atom": 1.8, "centre_eV": -11.2, "lower_mark_eV": -11.8, "upper_mark_eV": -6.3}, "Bi 6p": {"electrons_per_atom": 4.1, "centre_eV": -2.69, "lower_mark_eV": -5.3, "upper_mark_eV": -1.0}}, "states_at_the_fermi_level_per_eV_per_atom": 0.44, "mean_states_per_eV_per_atom_in_ranges_from_the_fermi_level": {"−1.5 to 0 eV": 0.41, "−0.3 to 0 eV": 0.39, "0 to 0.3 eV": 0.44, "0 to 1.5 eV": 0.43}, "shares_at_the_fermi_level_percent": {"Sn 5p": 38, "Ca 3d": 22, "Bi 6p": 21, "Sn 5s": 7, "Bi 6s": 2, "Ag 4d": 2, "the rest": 7}, "states_at_the_fermi_level_per_eV_per_atom_of_its_element": {"Ca 3d": 0.3, "Ag 4d": 0.078, "Sn 5s": 0.098, "Sn 5p": 0.5, "Bi 6s": 0.044, "Bi 6p": 0.42}}, "ground_state": {"method": "r²SCAN+rVV10", "program": "our DFT code", "energy_above_hull_meV_per_atom": 64, "magnetic_order": "none"}, "notes_on_the_results": {"notes": ["Part of Sn 5p lies far down, among the s bands, which pull its lower mark down to −6.9 eV, so that isn't given as a value.", "Within 1.5 eV of the Fermi level the density of states, per eV and atom and averaged over about 0.1 eV, is highest (0.66) at +1.10 eV. Within 1.5 eV of the Fermi level it is lowest (0.33) at +0.80 eV."]}, "run_times": {"this_property": ["Our DFT code, r²SCAN+rVV10 single point with density of states, 2 runs (9 atoms, 200 k-points, 1,500-point k-mesh for the density of states): 25 to 29 s each on 16 vCPUs (AMD EPYC).", "Of these, the runs added for the analysis of the shells (methods run: r²SCAN+rVV10) used 7.7 vCPU-minutes.", "Of these, the runs added for the analysis of the Fermi level (methods run: r²SCAN+rVV10) used 6.7 vCPU-minutes.", "A calculation may also rest on runs that weren't added for it."]}}